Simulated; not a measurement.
{"conductor": "TiSi2 (C54)", "space_group": "Fddd (70)", "shape": "a free-standing (001) film", "atoms_in_the_bare_cut's_repeat": "Ti5Si10", "cover_on_the_upper_face": "F", "nominal_thickness_nm_at_r²SCAN's_lattice": 1.07, "series": ["The (001) films of TiSi2 (C54), with F on the upper face", "Covers on the 1.07 nm (001) film of TiSi2 (C54)"], "about": "The ballistic conductance counts the channels that are open along the current, with the atoms at rest. It's the most that this perfect periodic structure could pass, with ideal contacts, and isn't a resistivity: a real line conducts far less once it's longer than a mean free path, and roughness can scatter its surface's states most.", "method": "Plane-wave PAW DFT in VASP, in r²SCAN, PBEsol and RPBE, at 450 eV, with the datasets F, Si and Ti_pv, about 13 Å of vacuum and no dipole correction. The structure is r²SCAN's, and in PBEsol and RPBE it's scaled evenly to that method's own bulk volume, without being relaxed again. The self-consistent run, which gives the work function, has a Gaussian smearing of 0.06 eV, and k-points that span 60 Å or more. In its fixed potential we took the bands and their slopes at 240 k-points in r²SCAN. Our own script then continued each level linearly across its cell of that mesh, found the chemical potential at 300 K, and averaged the number of open channels over the electrons' energies. The bulk's values are calculated likewise, along the same direction. The nominal thickness is that of a layer that holds the conductor's atoms at the bulk's mean volume for an atom. The adsorption energy is over the bare film and half of a molecule of F2, at 0 K and with no zero-point energy, so a negative one binds. 1 fΩ m² is 10⁻¹⁵ Ω m², and one quantum is 77.5 µS.", "structure_found_by": "It's a flat cut through the crystal. It keeps r²SCAN's bulk lattice along its plane, in the shortest repeat. PBEsol relaxed all its atoms, both as cut and from a shaken start with no symmetry. The shaken one ended no lower, to within 6 meV, so r²SCAN then relaxed the other. Longer repeats and other packings weren't searched, so it needn't be the lowest form, and a real film might reconstruct or break up. One F atom in each repeat was then set on the upper face at 6 places in turn, and the whole film was shaken and relaxed in PBEsol. Those ended up to 0.45 eV apart, and r²SCAN relaxed the lowest, in any symmetry that it nearly had and that cost it no energy. Other coverages, other orders and starts beneath the face weren't tried. The cover has one atom in each repeat of the bare film, or 5.1 per nm². It's perfectly ordered, so it changes the bands but scatters nothing. Its atoms lie 4.8 Å apart, in rows that are 4.1 Å apart and run at 0° to [1-10] and 60° to [100]. r²SCAN's relaxation has 0.1 eV of smearing, and k-points that span 40 Å or more. With those it also tried a start with parallel moments and one with mixed signs. No moment of 0.1 μB stayed that lowers the cell by 3 meV, so the final runs start with no spin. The bare film, with which it's compared, is magnetic.", "tests": "Our sums gave free electrons' exact conductance within 1% in one, two and three dimensions, but they can miscount at a node or a small gap, usually upwards, unless the mesh there is very fine. Several metals' bulk conductances are within about 1% of those that a second code, our DFT code, gave by another method, and CoSi's and CuAl2's within 3%. A finer mesh moved most tested bulks' by at most about 1%. In seven films, of Cu, Ru, Mo, NiAl, MoP, CoSi and NbAs, a cutoff of 600 eV, 5 Å more vacuum, denser k-points or a finer mesh for the bands moved r²SCAN's conductance by at most 1.1%, its excess energy by 0.4% and its work function by 0.03 eV (0.7%). ", "lab_check": "The conductance hasn't been checked against measurements. The work functions missed our check, on 24 clean faces of ten elements, in films of 1.5 nm or more, against Derry, Kern and Worth's recommended values (as arXiv:1902.07811 quotes them). On average r²SCAN's were 0.28 eV (5.9%) off, PBEsol's 0.20 eV (4.2%) and RPBE's 0.41 eV (8.7%), mostly too low, where our mark was 5%. Their changes between faces were 38 to 43% off, against a mark of 35%, though about 89% had the right sign.", "doubts": ["Some of these results are doubtful; see the notes after them."], "results": {"r²SCAN": {"ballistic_conductance_along": {"[1-10]": {"in_quanta_of_2e2_over_h_per_nm_of_width": 4.4, "per_area_of_the_cross_section_per_fOhm_m2": 0.32, "the_bulk's_per_fOhm_m2": 0.622, "over_the_bulk's": 0.515, "over_the_bare_film's": 0.919, "quanta_with_the_chemical_potential_shifted_by_eV": {"-0.2": 5.39, "-0.1": 4.62, "+0.1": 4.7, "+0.2": 5.77}, "conductivity_over_the_bulk's_if_all_states_had_one_lifetime": 0.339}, "[100]": {"in_quanta_of_2e2_over_h_per_nm_of_width": 5.29, "per_area_of_the_cross_section_per_fOhm_m2": 0.385, "the_bulk's_per_fOhm_m2": 0.669, "over_the_bulk's": 0.575, "over_the_bare_film's": 0.895, "quanta_with_the_chemical_potential_shifted_by_eV": {"-0.2": 6.72, "-0.1": 5.69, "+0.1": 5.63, "+0.2": 6.65}, "conductivity_over_the_bulk's_if_all_states_had_one_lifetime": 0.39}}, "density_of_states_at_the_chemical_potential_per_eV_and_atom_of_the_conductor": 0.294, "the_bulk's_density_of_states": 0.356, "mean_of_the_two_faces'_work_functions_eV": 4.73, "adsorption_energy_eV_per_atom": -4.64}, "PBEsol": {"lengths_scaled_by": 0.9958, "ballistic_conductance_along": {"[1-10]": {"in_quanta_of_2e2_over_h_per_nm_of_width": 4.41, "per_area_of_the_cross_section_per_fOhm_m2": 0.322, "the_bulk's_per_fOhm_m2": 0.624, "over_the_bulk's": 0.516, "over_the_bare_film's": 0.911, "quanta_with_the_chemical_potential_shifted_by_eV": {"-0.2": 5.6, "-0.1": 4.66, "+0.1": 4.76, "+0.2": 5.86}, "conductivity_over_the_bulk's_if_all_states_had_one_lifetime": 0.336}, "[100]": {"in_quanta_of_2e2_over_h_per_nm_of_width": 5.29, "per_area_of_the_cross_section_per_fOhm_m2": 0.386, "the_bulk's_per_fOhm_m2": 0.672, "over_the_bulk's": 0.575, "over_the_bare_film's": 0.808, "quanta_with_the_chemical_potential_shifted_by_eV": {"-0.2": 6.86, "-0.1": 5.81, "+0.1": 5.7, "+0.2": 6.79}, "conductivity_over_the_bulk's_if_all_states_had_one_lifetime": 0.382}}, "density_of_states_at_the_chemical_potential_per_eV_and_atom_of_the_conductor": 0.319, "the_bulk's_density_of_states": 0.38, "mean_of_the_two_faces'_work_functions_eV": 4.71, "adsorption_energy_eV_per_atom": -4.44}, "RPBE": {"lengths_scaled_by": 1.0101, "ballistic_conductance_along": {"[1-10]": {"in_quanta_of_2e2_over_h_per_nm_of_width": 4.55, "per_area_of_the_cross_section_per_fOhm_m2": 0.327, "the_bulk's_per_fOhm_m2": 0.613, "over_the_bulk's": 0.534, "over_the_bare_film's": 0.956, "quanta_with_the_chemical_potential_shifted_by_eV": {"-0.2": 5.8, "-0.1": 4.85, "+0.1": 5.14, "+0.2": 6.23}, "conductivity_over_the_bulk's_if_all_states_had_one_lifetime": 0.348}, "[100]": {"in_quanta_of_2e2_over_h_per_nm_of_width": 5.39, "per_area_of_the_cross_section_per_fOhm_m2": 0.388, "the_bulk's_per_fOhm_m2": 0.661, "over_the_bulk's": 0.587, "over_the_bare_film's": 0.836, "quanta_with_the_chemical_potential_shifted_by_eV": {"-0.2": 6.83, "-0.1": 5.95, "+0.1": 5.94, "+0.2": 7.03}, "conductivity_over_the_bulk's_if_all_states_had_one_lifetime": 0.39}}, "density_of_states_at_the_chemical_potential_per_eV_and_atom_of_the_conductor": 0.343, "the_bulk's_density_of_states": 0.397, "mean_of_the_two_faces'_work_functions_eV": 4.62, "adsorption_energy_eV_per_atom": -4.25}}, "agreement_on_the_conductance_per_area": {"[1-10]": {"range_across_methods_as_percent_of_their_mean": 2, "it_is": "below the bulk's in every method"}, "[100]": {"range_across_methods_as_percent_of_their_mean": 1, "it_is": "below the bulk's in every method"}}, "inside_the_film": {"about": "In r²SCAN. The shares of the conductance along [1-10] weigh each state by its projections on the atoms' spheres, which favour d orbitals.", "layers": 5, "spacings_of_the_top_layers_in_the_bulk_and_here_A": [[2.131, 2.161], [2.131, 2.143], [2.131, 2.143]], "the_cover": {"atoms_per_nm2": 5.1, "height_over_the_conductor's_highest_atom_A": 1.8, "bonds_within_1.25_times_its_shortest_A": {"Ti": [1.8]}, "percent_of_the_conductance": 1.1}, "percent_of_the_conductance_by_layer_from_the_top": [["TiSi2", 16.0], ["TiSi2", 17.9], ["TiSi2", 18.1], ["TiSi2", 15.8], ["TiSi2", 31.1]]}, "structure_in_r²SCAN": {"repeat_A": [[4.7607, 0.0, 0.0], [-2.3597, 4.1347, 0.0]], "currents'_directions": {"[1-10]": [1.0, 0.0, 0.0], "[100]": [0.502, 0.865, 0.0]}, "atoms_A": [["Si", 5.957, -4.833, 7.387], ["Si", 3.642, -3.646, 7.387], ["Ti", 3.599, -6.307, 7.355], ["Si", 6.033, -3.567, 9.516], ["Si", 3.565, -4.911, 9.516], ["Ti", 5.979, -6.307, 9.484], ["Si", 2.394, -2.831, 11.645], ["Si", 7.204, -5.648, 11.645], ["Ti", 4.799, -4.239, 11.656], ["Si", 4.785, -5.639, 13.787], ["Si", 4.813, -2.84, 13.787], ["Ti", 2.419, -4.239, 13.799], ["Si", 5.86, -4.974, 15.863], ["Si", 3.739, -3.505, 15.863], ["Ti", 3.599, -6.307, 16.132], ["F", -1.121, 1.963, 17.929]]}, "notes_on_the_results": {"doubts": ["Of the bare film. It has moments in r²SCAN, unlike the bulk in these runs. r²SCAN tends to overestimate a metal's moments, so they may be too large or spurious.", "Of the bare film. The methods differ by over half on the largest moment, which is part of their spread."]}, "run_times": ["r²SCAN relaxation of a bulk crystal, in VASP, 2 runs (6 atoms): 101 to 345 s each on 16 vCPUs (AMD EPYC).", "r²SCAN bands of a bulk crystal, in VASP (6 atoms): 865 s on 32 vCPUs (AMD EPYC).", "PBEsol relaxation of a bulk crystal, in VASP, 2 runs (6 atoms): 52 to 232 s each on 16 vCPUs (AMD EPYC).", "PBEsol bands of a bulk crystal, in VASP (6 atoms): 338 s on 32 vCPUs (Intel Xeon).", "RPBE relaxation of a bulk crystal, in VASP, 2 runs (6 atoms): 48 to 154 s each on 16 vCPUs (AMD EPYC).", "RPBE bands of a bulk crystal, in VASP (6 atoms): 447 s on 32 vCPUs (AMD EPYC).", "PBEsol relaxation of a film, in VASP, 9 runs (15 to 16 atoms): 264 to 1,855 s each on 16 vCPUs (AMD EPYC, Intel Xeon).", "r²SCAN relaxation of a film, in VASP, 3 runs (15 to 16 atoms): 925 to 2,963 s each on 16 vCPUs (AMD EPYC, Intel Xeon).", "r²SCAN single point of a film, in VASP, 6 runs (15 to 16 atoms): 819 to 3,477 s each on 16 vCPUs (AMD EPYC, Intel Xeon).", "r²SCAN bands of a film, in VASP, 2 runs (15 to 16 atoms): 4,110 to 5,827 s each on 16 vCPUs (AMD EPYC, Intel Xeon).", "r²SCAN single point of a bulk crystal, in VASP (6 atoms): 268 s on 16 vCPUs (Intel Xeon).", "PBEsol bands of a film, in VASP, 2 runs (15 to 16 atoms): 1,401 to 1,875 s each on 16 vCPUs (AMD EPYC, Intel Xeon).", "PBEsol single point of a film, in VASP, 2 runs (15 atoms): 528 to 700 s each on 16 vCPUs (AMD EPYC).", "PBEsol single point of a bulk crystal, in VASP (6 atoms): 182 s on 16 vCPUs (AMD EPYC).", "RPBE bands of a film, in VASP, 2 runs (15 to 16 atoms): 1,480 to 1,849 s each on 16 vCPUs (AMD EPYC).", "RPBE single point of a film, in VASP, 2 runs (15 atoms): 626 to 924 s each on 16 vCPUs (AMD EPYC).", "RPBE single point of a bulk crystal, in VASP (6 atoms): 209 s on 16 vCPUs (AMD EPYC).", "PBEsol relaxation of a film, in VASP, which ended unfinished, 2 runs (16 atoms): 2,833 to 4,412 s each on 16 vCPUs (AMD EPYC, Intel Xeon).", "r²SCAN relaxation of a molecule, in VASP, 2 runs (2 atoms): 22 to 31 s each on 16 vCPUs (AMD EPYC).", "r²SCAN single point of a molecule, in VASP (2 atoms): 42 s on 16 vCPUs (AMD EPYC).", "PBEsol relaxation of a molecule, in VASP, 2 runs (2 atoms): 6 to 47 s each on 16 vCPUs (AMD EPYC).", "PBEsol single point of a molecule, in VASP (2 atoms): 12 s on 16 vCPUs (AMD EPYC).", "RPBE relaxation of a molecule, in VASP, 2 runs (2 atoms): 8 to 17 s each on 16 vCPUs (AMD EPYC).", "RPBE single point of a molecule, in VASP (2 atoms): 12 s on 16 vCPUs (AMD EPYC)."]}